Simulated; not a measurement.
{"material": "I4/mcm Zr₂Ni(211) on P4/mmm MnPt(110)", "family": "joints between two conductors", "design": {"substrate": "MnPt", "film": "Zr2Ni", "fit": 1}, "method": "One abrupt interface between two stoichiometric slabs in vacuum, at 0 K, with the film strained to the substrate. Indices are on the axes of each space group's standard setting. Each crystal was relaxed beforehand in r²SCAN+rVV10 in VASP. The learned potential PET-MAD ranked its faces and endings, and with D3 chose the arrangement, and but for magnetic metals and some other magnets set the film's thinning and inner displacements and each slab's far face, which DFT holds as they are. r²SCAN+rVV10 in our DFT code (PAW, 480 eV, dipole correction) relaxed up to 6 Å on each side of the interface, and the same atoms of each slab alone, for up to three pairs of endings. The values are those of the pair with the highest work of separation less the cost of its two cuts, which is the potential's less what the bare slabs gain in DFT.", "check_against_measurements": {"summary": "The works were compared with published values for 30 pairs. The 6 pairs of solid elements, whose values rest on estimated surface energies, were 0.27 J/m² off (root mean square), but the 24 of a metal on a carbide, nitride or boride, mostly measured as liquid drops and then raised by 28% (the median by which the solid metals' calculated surface energies exceed their liquids' measured surface tensions), were 1.3 J/m² too high on average, and their differences hardly beat predicting none (1.15 against 1.26 J/m²). The work functions of 41 faces, nearly all of elements, were 0.31 eV off, and 0.11 eV too low on average. Works between other compounds, and the distance, are unchecked. About a fifth of the library was added after this comparison: most of its magnets, ordered alloys and semimetals, every crystal of over 24 atoms, and those with Pr, Nd or a noble gas.", "properties": {"work of separation": {"bar": "missed, with an error in a change of 1.18 J/m², against a bar of 0.45 and 1.44 for predicting no change", "least_change_taken_as_resolved": "1.45 J/m²"}, "contact potential": {"bar": "missed, with an error in a change of 0.41 eV, against a bar of 0.30 and 0.82 for predicting no change", "least_change_taken_as_resolved": "0.45 eV"}}}, "warnings": ["r²SCAN often makes a magnetic metal's moments too large, as it may MnPt's.", "Nothing tests how far the two crystals would react in time, or whether this interface could be grown. Other faces, endings or oxygen contents can give very different values."], "substrate": {"formula": "MnPt", "space_group": "P4/mmm", "lattice_lengths_A": [2.826, 2.826, 3.649], "face": "(110)", "cells_in_the_ending": 1, "outer_planes_before_relaxing": "MnPt, MnPt at 2.0 Å", "on_the_relaxed_bare_face": "each element's outermost atom lies at a depth of 0.0 Å for Mn and 0.2 Å for Pt", "bare_work_function_eV": 4.56}, "film": {"formula": "Zr2Ni", "space_group": "I4/mcm", "lattice_lengths_A": [6.451, 6.451, 5.235], "face": "(211)", "cells_in_the_ending": 1, "outer_planes_before_relaxing": "ZrNi, Zr₂ at 0.6 Å, ZrNi at 1.2 Å, ZrNi at 2.6 Å", "on_the_relaxed_bare_face": "each element's outermost atom lies at a depth of 0.0 Å for Ni and 0.2 Å for Zr", "note": "The lattice lengths are the unstrained crystal's, and the bare levels the strained film's.", "bare_work_function_eV": 3.95}, "fit": "1 cell of Zr₂Ni(211) on 3 of MnPt(110), with [1-1-1] along [1-11], in 43.7 Å² and 66 atoms; the film is strained by +5.0% and −3.3% in the plane and −1.4% along its normal", "values": {"work_of_separation_J_per_m2": 4.24, "shortest_distance_across_A": 2.39, "contact_potential_eV": -0.61}, "standard_errors": {}, "definitions": {"work_of_separation_J_per_m2": "The energy to part the interface into two relaxed slabs, with the film still strained.", "shortest_distance_across_A": "The shortest distance between an atom of the substrate and one of the film.", "contact_potential_eV": "The film's work function less the substrate's, on the bare faces that join."}, "search": ["the learned potential PET-MAD, with D3's dispersion, relaxed 30 placings of 3 pairs of endings, and has a work of separation of 4.96 J/m² for this one", "MnPt ends, before relaxing and in one cell of its face, in MnPt, MnPt at 2.0 Å", "Zr₂Ni ends, before relaxing and in one cell of its face, in ZrNi, Zr₂ at 0.6 Å, ZrNi at 1.2 Å, ZrNi at 2.6 Å", "MnPt's (110) is (100) on the fcc-like axes that are often used for it", "the potential has no spin, and was given V in place of Mn", "in the search, magnetic MnPt kept its bulk's structure throughout"], "other_endings": ["in the same DFT with Zr₂Ni ending in Zr, Zr₂ at 0.4 Å, ZrNi at 0.9 Å, ZrNi at 2.4 Å, which ranks 0.44 J/m² behind: contact potential −0.87 eV and work of separation 3.95 J/m², with a bare work function of 3.69 eV for Zr₂Ni and Zr–Pt nearest across (its joined cell's furthest atom, of Ni, moved 0.78 Å)", "in the same DFT with Zr₂Ni ending in Ni, ZrNi at 1.4 Å, Zr₂ at 1.9 Å, ZrNi at 2.4 Å, which ranks 0.50 J/m² behind: contact potential −0.47 eV and work of separation 3.90 J/m², with a bare work function of 4.09 eV for Zr₂Ni and Ni–Mn nearest across (its joined cell's furthest atom, of Ni, moved 1.69 Å; less sure, for a rearranged joined cell)"], "bonding": "shortest distance across 2.39 Å (Ni–Mn, the film's atom first); contacts within 1.17 times their covalent radii and 0.7 Å of both atoms' shortest: Ni–Mn 4.6 per nm² at 2.39–2.73 Å, Ni–Pt 6.9 per nm² at 2.60–2.87 Å, Zr–Pt 16.0 per nm² at 2.69–3.23 Å, Zr–Mn 13.7 per nm² at 2.71–3.24 Å", "magnetism": ["bulk MnPt is antiferromagnetic, with 4.0 µB on Mn, which came lowest from 6 collinear starts in VASP's r²SCAN before it was relaxed, by 72 meV for each magnetic atom; longer and non-collinear orders weren't tried, and the real crystal's may differ", "in our DFT code's spheres, which differ from VASP's, its magnetic atoms nearest the interface have 3.7 to 3.9 µB on Mn, against 4.3 µB on Mn at the bare face; inside the slab they have 4.0 µB on Mn", "MnPt's cells are counted as magnetic ones, and its slab's moments needn't cancel", "with spins started as in the bulk, the joined cell has −0.9 µB, and its parts −0.1"], "moments_of_the_structures_atoms_bohr_magnetons": [-0.04, -4.24, 4.04, -0.01, 0.0, -4.02, 4.0, 0.0, 0.06, -3.97, 3.86, 0.09, -0.04, -4.24, 4.04, -0.01, 0.0, -4.02, 4.01, 0.01, 0.02, -3.98, 3.91, 0.05, -0.04, -4.24, 4.04, -0.01, -0.0, -4.02, 4.0, 0.0, 0.05, -3.96, 3.72, 0.07, 0.02, 0.06, 0.02, 0.13, 0.06, 0.03, 0.02, -0.01, 0.01, 0.0, -0.01, 0.01, -0.0, -0.0, -0.0, -0.01, 0.01, 0.01, -0.0, 0.02, -0.02, -0.01, -0.03, -0.05, -0.01, -0.07, -0.18, -0.08, -0.08, 0.06], "structure": {"cell_A": [[3.649, 3.996, 0.0], [-7.298, 3.996, 0.0], [0.0, 0.0, 35.84]], "symbols": "Pt Mn Mn Pt Pt Mn Mn Pt Pt Mn Mn Pt Pt Mn Mn Pt Pt Mn Mn Pt Pt Mn Mn Pt Pt Mn Mn Pt Pt Mn Mn Pt Pt Mn Mn Pt Ni Zr Zr Zr Zr Ni Ni Zr Zr Zr Zr Ni Ni Zr Zr Zr Zr Ni Ni Zr Zr Zr Zr Ni Ni Zr Zr Zr Zr Ni", "substrate_atoms": 36, "positions_from_the_learned_potential_A": [[-1.82, 4.0, 6.56], [-3.65, 5.99, 6.56], [-3.65, 4.0, 8.56], [-1.82, 5.99, 8.56], [-1.82, 4.0, 10.56], [-3.65, 5.99, 10.56], [-3.65, 4.0, 12.55], [-1.82, 5.99, 12.55], [-1.82, 4.0, 14.55], [-3.65, 5.99, 14.55], [-3.65, 4.0, 16.55], [-1.82, 5.99, 16.55], [-5.47, 4.0, 6.56], [0.0, 2.0, 6.56], [0.0, 0.0, 8.56], [1.82, 2.0, 8.56], [-5.47, 4.0, 10.56], [0.0, 2.0, 10.56], [0.0, 0.0, 12.55], [1.82, 2.0, 12.55], [-5.47, 4.0, 14.55], [0.0, 2.0, 14.55], [0.0, 0.0, 16.55], [1.82, 2.0, 16.55], [1.82, 4.0, 6.56], [0.0, 5.99, 6.56], [0.0, 4.0, 8.56], [-1.82, 2.0, 8.56], [1.82, 4.0, 10.56], [0.0, 5.99, 10.56], [0.0, 4.0, 12.55], [-1.82, 2.0, 12.55], [1.82, 4.0, 14.55], [0.0, 5.99, 14.55], [0.0, 4.0, 16.55], [-1.82, 2.0, 16.55], [-0.13, 3.26, 29.28], [-4.94, 3.65, 29.05], [2.55, 2.83, 28.75], [-2.33, 1.55, 28.77], [-2.23, 4.76, 28.32], [0.36, 1.04, 28.27], [-2.69, 6.96, 26.97], [-0.08, 3.29, 26.76], [-3.58, 2.55, 26.35], [-4.85, 5.21, 26.3], [2.59, 4.48, 25.91], [-2.1, 4.81, 25.68], [-1.54, 2.65, 24.43], [-2.61, 6.96, 24.22], [1.18, 2.23, 23.81], [-0.06, 4.91, 23.8], [-3.57, 4.17, 23.39], [2.66, 4.48, 23.17], [-4.06, 6.33, 21.89], [-1.48, 2.63, 21.69], [-1.31, 5.89, 21.33], [-6.25, 4.59, 21.32], [1.23, 3.83, 20.88], [-3.46, 4.2, 20.73], [-2.9, 2.01, 19.33], [-3.95, 6.37, 19.04], [-0.06, 1.71, 18.73], [-1.62, 4.27, 18.78], [-4.97, 3.57, 18.68], [1.48, 4.03, 18.23]], "relaxed_positions_A": [[-1.82, 4.0, 6.56], [-3.65, 5.99, 6.56], [-3.65, 4.0, 8.56], [-1.82, 5.99, 8.56], [-1.82, 4.0, 10.56], [-3.65, 5.99, 10.56], [-3.66, 4.0, 12.55], [-1.82, 6.0, 12.55], [-1.82, 3.98, 14.49], [-3.65, 6.0, 14.56], [-3.54, 4.09, 16.46], [-1.79, 6.02, 16.53], [-5.47, 4.0, 6.56], [0.0, 2.0, 6.56], [0.0, 0.0, 8.56], [1.82, 2.0, 8.56], [-5.47, 4.0, 10.56], [0.0, 2.0, 10.56], [0.0, 0.0, 12.56], [1.82, 2.0, 12.56], [-5.48, 4.02, 14.55], [-0.03, 1.97, 14.62], [-0.03, -0.07, 16.56], [1.82, 1.94, 16.64], [1.82, 4.0, 6.56], [0.0, 5.99, 6.56], [0.0, 4.0, 8.56], [-1.82, 2.0, 8.56], [1.82, 4.0, 10.56], [0.0, 5.99, 10.56], [0.01, 3.99, 12.55], [-1.82, 1.99, 12.54], [1.82, 3.98, 14.55], [0.01, 6.01, 14.56], [-0.02, 3.98, 16.43], [-1.87, 2.04, 16.67], [-0.1, 3.33, 29.31], [-4.91, 3.72, 29.08], [2.58, 2.9, 28.78], [-2.3, 1.62, 28.8], [-2.2, 4.83, 28.35], [0.39, 1.11, 28.3], [-2.66, 7.03, 27.0], [-0.05, 3.36, 26.79], [-3.55, 2.62, 26.38], [-4.82, 5.29, 26.33], [2.62, 4.56, 25.94], [-2.07, 4.88, 25.71], [-1.51, 2.72, 24.46], [-2.58, 7.04, 24.25], [1.21, 2.3, 23.84], [-0.03, 4.98, 23.83], [-3.54, 4.24, 23.42], [2.68, 4.54, 23.21], [-4.04, 6.37, 21.93], [-1.47, 2.67, 21.72], [-1.27, 5.92, 21.37], [-6.25, 4.61, 21.38], [1.23, 3.85, 20.91], [-3.43, 4.2, 20.73], [-2.85, 2.04, 19.37], [-3.97, 6.33, 19.11], [-0.03, 1.7, 18.8], [-1.54, 4.28, 18.83], [-4.95, 3.52, 18.71], [1.5, 4.01, 18.27]], "largest_force_eV_per_A": 0.046}, "run_times": ["structure search with the learned potential PET-MAD and D3 (66 atoms): 199 s on 16 vCPUs (Intel Xeon).", "r²SCAN+rVV10 relaxation of a slab in our DFT code, 6 runs (30 to 66 atoms): 46 to 1,538 s each on 16 vCPUs (AMD EPYC, Intel Xeon).", "r²SCAN+rVV10 single point of a slab in our DFT code, 7 runs (30 to 66 atoms): 21 to 774 s each on 16 vCPUs (AMD EPYC).", "r²SCAN+rVV10 relaxation of a slab in our DFT code (66 atoms): 1,604 s on 16 vCPUs (AMD EPYC)."]}